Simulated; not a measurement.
{"series": "Ions by the loss of acac from Fe(acac)ₙ, in the gas", "what_changes": "the number of acac ligands, n", "about": "These values are gathered from the members' own records, and the series may have further members that aren't given here. A pair of members is compared in the methods that have both. The methods disagree on it if two put it in opposite orders, each by more than any stated margin, and it's otherwise too close to tell if one is within that margin. Signs are counted likewise. A percentage is null where the mean size is within the margin. Agreement between methods doesn't show that they're right.", "quantities": [{"quantity": "the threshold at 0 K of dissociative attachment, with the electron on what is lost, in eV", "methods_and_checks": ["A threshold is the least energy that an electron has to bring for the parts at rest, with no barrier or resonance calculated, and a negative one means that the step gives out energy. Single points in PySCF, in a triple-zeta basis with diffuse functions (quadruple zeta for CCSD(T)), on ωB97X-D3(BJ) structures, with a shared spin–orbit shift and, unless the value is vertical, zero-point energy. A member may never have been made. Each ion has the lowest form that any start reached. Other isomers weren't searched for, and may lie lower. Thresholds of attachment aren't checked against measurements."], "members": [{"member": "e⁻ + Fe(acac) → Fe + acac⁻", "note": "The methods disagree on the spin of Fe(acac): the quartet is lower in ωB97M-V, by up to 0.03 eV. The relaxed Fe(acac) is taken as the sextet in every method.", "ωB97M-V": 0.51, "PBE0-D3(BJ)": 0.84, "r²SCAN-D4": 1.09, "B2GP-PLYP-D3(BJ)": 0.65, "CCSD(T)": 0.82}, {"member": "e⁻ + Fe(acac)2 → Fe(acac) + acac⁻", "note": "The methods disagree on the spin of Fe(acac): the quartet is lower in ωB97M-V, by up to 0.03 eV. The relaxed Fe(acac) is taken as the sextet in every method.", "ωB97M-V": 2.2, "PBE0-D3(BJ)": 2.11, "r²SCAN-D4": 2.2, "B2GP-PLYP-D3(BJ)": 2.14}, {"member": "e⁻ + Fe(acac)3 → Fe(acac)2 + acac⁻", "ωB97M-V": -0.64, "PBE0-D3(BJ)": -0.61, "B2GP-PLYP-D3(BJ)": -0.58}]}, {"quantity": "the threshold at 0 K of dissociative ionisation, in eV", "methods_and_checks": ["A threshold is the least energy that an electron has to bring for the parts at rest, with no barrier or resonance calculated, and a negative one means that the step gives out energy. Single points in PySCF, in a triple-zeta basis with diffuse functions (quadruple zeta for CCSD(T)), on ωB97X-D3(BJ) structures, with a shared spin–orbit shift and, unless the value is vertical, zero-point energy. A member may never have been made. Each ion has the lowest form that any start reached. Other isomers weren't searched for, and may lie lower. The check that follows covers only the members that are marked as within it. On 16 measured thresholds of dissociative ionisation (of halomethanes, three hydrides and three carbonyls), ωB97M-V is off by a mean of 0.25 eV (2.1%), which passes the limit of 3% that was set beforehand, as do its trends."], "members": [{"member": "e⁻ + Fe(acac) → Fe⁺ + acac + 2 e⁻", "note": "The methods disagree on the spin of Fe(acac): the quartet is lower in ωB97M-V, by up to 0.03 eV. The relaxed Fe(acac) is taken as the sextet in every method. The methods disagree on the spin of Fe⁺: the quartet is lower in ωB97M-V, by up to 0.13 eV. The relaxed Fe⁺ is taken as the sextet in every method.", "ωB97M-V": 11.29, "PBE0-D3(BJ)": 11.19, "r²SCAN-D4": 11.54, "B2GP-PLYP-D3(BJ)": 11.26, "CCSD(T)": 11.44}, {"member": "e⁻ + Fe(acac)2 → Fe(acac)⁺ + acac + 2 e⁻", "ωB97M-V": 10.98, "PBE0-D3(BJ)": 10.97, "r²SCAN-D4": 11.1, "B2GP-PLYP-D3(BJ)": 11.16}, {"member": "e⁻ + Fe(acac)3 → Fe(acac)2⁺ + acac + 2 e⁻", "ωB97M-V": 8.93, "PBE0-D3(BJ)": 8.72, "r²SCAN-D4": 8.82, "B2GP-PLYP-D3(BJ)": 9.06}], "agreement": {"margin": 0.05, "all methods": {"on_each_member's_sign": {"agree": 3, "disagree": 0}, "on_each_pair's_order": {"agree": 3, "disagree": 0}}, "PBE0-D3(BJ) against ωB97M-V": {"on_each_member's_sign": {"agree": 3, "disagree": 0}, "on_each_pair's_order": {"agree": 3, "disagree": 0}, "mean_difference": -0.107, "mean_absolute_difference_as_percent_of_the_mean_size": 1.0, "mean_absolute_difference_in_changes_between_members_as_percent_of_their_mean_size": 8.5}, "r²SCAN-D4 against ωB97M-V": {"on_each_member's_sign": {"agree": 3, "disagree": 0}, "on_each_pair's_order": {"agree": 3, "disagree": 0}, "mean_difference": 0.0867, "mean_absolute_difference_as_percent_of_the_mean_size": 1.5, "mean_absolute_difference_in_changes_between_members_as_percent_of_their_mean_size": 15.3}, "B2GP-PLYP-D3(BJ) against ωB97M-V": {"on_each_member's_sign": {"agree": 3, "disagree": 0}, "on_each_pair's_order": {"agree": 3, "disagree": 0}, "mean_difference": 0.0933, "mean_absolute_difference_as_percent_of_the_mean_size": 1.1, "mean_absolute_difference_in_changes_between_members_as_percent_of_their_mean_size": 8.9}}}, {"quantity": "the threshold at 0 K of dissociative attachment, with the electron on what remains, in eV", "methods_and_checks": ["A threshold is the least energy that an electron has to bring for the parts at rest, with no barrier or resonance calculated, and a negative one means that the step gives out energy. Single points in PySCF, in a triple-zeta basis with diffuse functions (quadruple zeta for CCSD(T)), on ωB97X-D3(BJ) structures, with a shared spin–orbit shift and, unless the value is vertical, zero-point energy. A member may never have been made. Each ion has the lowest form that any start reached. Other isomers weren't searched for, and may lie lower. Thresholds of attachment aren't checked against measurements."], "members": [{"member": "e⁻ + Fe(acac) → Fe⁻ + acac", "note": "The methods disagree on the spin of Fe(acac): the quartet is lower in ωB97M-V, by up to 0.03 eV. The relaxed Fe(acac) is taken as the sextet in every method. ωB97M-V is 0.54 eV from CCSD(T) for this value, so the main value is unsure.", "ωB97M-V": 3.11, "PBE0-D3(BJ)": 3.3, "r²SCAN-D4": 3.34, "B2GP-PLYP-D3(BJ)": 3.4, "CCSD(T)": 3.64}, {"member": "e⁻ + Fe(acac)2 → Fe(acac)⁻ + acac", "ωB97M-V": 4.26, "PBE0-D3(BJ)": 4.3, "r²SCAN-D4": 4.18, "B2GP-PLYP-D3(BJ)": 4.5}, {"member": "e⁻ + Fe(acac)3 → Fe(acac)2⁻ + acac", "note": "In ωB97M-V, Fe(acac)2⁻ is a mixture of spins (⟨S²⟩ is 4.63, against 3.75 for a pure quartet), and no energy is corrected for that.", "ωB97M-V": 2.0, "PBE0-D3(BJ)": 1.92, "r²SCAN-D4": 2.17, "B2GP-PLYP-D3(BJ)": 2.29}], "agreement": {"margin": 0.05, "all methods": {"on_each_member's_sign": {"agree": 3, "disagree": 0}, "on_each_pair's_order": {"agree": 3, "disagree": 0}}, "PBE0-D3(BJ) against ωB97M-V": {"on_each_member's_sign": {"agree": 3, "disagree": 0}, "on_each_pair's_order": {"agree": 3, "disagree": 0}, "mean_difference": 0.05, "mean_absolute_difference_as_percent_of_the_mean_size": 3.3, "mean_absolute_difference_in_changes_between_members_as_percent_of_their_mean_size": 11.9}, "r²SCAN-D4 against ωB97M-V": {"on_each_member's_sign": {"agree": 3, "disagree": 0}, "on_each_pair's_order": {"agree": 3, "disagree": 0}, "mean_difference": 0.107, "mean_absolute_difference_as_percent_of_the_mean_size": 5.1, "mean_absolute_difference_in_changes_between_members_as_percent_of_their_mean_size": 13.7}, "B2GP-PLYP-D3(BJ) against ωB97M-V": {"on_each_member's_sign": {"agree": 3, "disagree": 0}, "on_each_pair's_order": {"agree": 3, "disagree": 0}, "mean_difference": 0.273, "mean_absolute_difference_as_percent_of_the_mean_size": 8.8, "mean_absolute_difference_in_changes_between_members_as_percent_of_their_mean_size": 2.2}}}]}